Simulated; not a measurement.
{"formula": "Tl3BeF5", "space_group": "I4/mcm", "property": "relaxed structure and formation energy", "method": {"name": "r²SCAN", "program": "our DFT code", "known_error": "On oxides and halides in our tests, it missed measured formation enthalpies by 0.07 eV per atom and volumes by 1% on average. Its competing phases and elements may have used any of our builds. Put on one zero, their energies agreed within 0.13 meV per atom in nine of ten, but about one magnetic run in fifty ended in another state."}, "notes": ["A learned potential took the relaxation's first steps, and DFT finished it. No distortion of lower symmetry was looked for, except any that an order of spins or orbitals brings, so the crystal may be unstable against one.", "The values with spin–orbit coupling rest on a further run, with no atom moved. All the others leave it out. In our tests on six compounds, our DFT code and VASP differed by 0.01 eV per atom on average in the coupling's effect on the formation energy.", "The hull is built from a list of measured and predicted phases of these elements, in the same method. Most of those were relaxed by a learned potential and then loosely by DFT, which in a few left the potential's cell as it was.", "Without spin–orbit coupling, which lowers free atoms of Tl, Pb, Bi and Po, the cohesive energy is too high.", "A label such as Tl1 counts that element's sites, in the structure's order.", "The formation energy is relative to hcp Tl, hcp Be and F₂ molecules.", "Our list of phases has no other structure of this formula, so none was compared.", "Without spin–orbit coupling, the gap in r²SCAN of a halide of Tl or Pb is typically about 10% too narrow.", "With spin–orbit coupling a gap in r²SCAN is usually too narrow, so it needn't be nearer the real one than the gap without."], "values": {"formation_energy_eV_per_atom": -2.462, "energy_above_hull_meV_per_atom": 9, "cohesive_energy_eV_per_atom": 4.07, "band_gap_eV": 3.86, "gap_is_direct": false, "least_direct_gap_eV": 4.07, "density_g_per_cm3": 7.72, "volume_Å3_per_atom": 17.13, "magnetic_order": "none", "formation_energy_with_spin_orbit_eV_per_atom": -2.397, "band_gap_with_spin_orbit_eV": 3.63, "least_direct_gap_with_spin_orbit_eV": 3.85, "dimensions_of_bonding": 3, "is_polar": false, "nearest_neighbours_Å": {"Be–F": 1.56, "Tl–F": 2.7}, "neighbours": {"Tl1": "10 F (2 at 2.83 and 8 at 3.07 Å)", "Tl2": "8 F (2 at 2.70, 2 at 2.81 and 4 at 3.00 Å)", "Be": "4 F at 1.56 Å [BeF₄ tetrahedron]", "F1": "6 Tl (4 at 2.70 and 2 at 2.83 Å)", "F2": "1 Be at 1.56 Å and 5 Tl (1 at 2.81, 2 at 3.00 and 2 at 3.07 Å)"}, "shortest_distances_of_other_pairs_Å": {"Tl–Be": 3.41, "Tl–Tl": 3.81}, "lowest_mixture_of_other_formulas": [{"formula": "Tl2BeF4", "space_group": "Pnma", "share_of_atoms": 0.778, "formation_energy_eV_per_atom": -2.64, "structure_is_from": "the Materials Project"}, {"formula": "TlF", "space_group": "Pbcm", "share_of_atoms": 0.222, "formation_energy_eV_per_atom": -1.882, "structure_is_from": "the Materials Project"}], "energy_above_that_mixture_meV_per_atom": 9}, "structure": {"cell": {"a": 7.375, "c": 11.34}, "sites": [["Tl", "4a", 0, 0, 0.25], ["Tl", "8h", 0.1825, 0.6825, 0], ["Be", "4b", 0, 0.5, 0.25], ["F", "4c", 0, 0, 0], ["F", "16l", 0.1218, 0.6218, 0.3295]], "relaxed_in": "r²SCAN", "before_relaxation": {"source": "a calculated one from the Alexandria database", "space_group": "I4/mcm", "cell": {"a": 7.552, "c": 11.526}, "sites": [["Tl", "4a", 0, 0, 0.25], ["Tl", "8h", 0.1847, 0.6847, 0], ["Be", "4b", 0, 0.5, 0.25], ["F", "4c", 0, 0, 0], ["F", "16l", 0.1198, 0.6198, 0.3298]]}}, "notes_on_the_results": {"notes": ["Through its 10 F, Tl1 shares faces with 8 Tl, edges with 4 Tl and 4 Be, and corners with 10 Tl. Through its 8 F, Tl2 shares faces with 9 Tl, edges with 2 Be, and corners with 6 Tl and 2 Be. Through its 4 F, Be shares edges with 8 Tl, and corners with 4 Tl.", "The relaxed crystal is itself among the listed phases, one from Alexandria.", "No moments survive from a start with parallel spins.", "The band gap is indirect, from the zone-boundary point k = (0, 0, 1) to the zone-boundary point k = (0.5, 0.5, 0). The least direct gap lies at the zone-boundary point k = (0.5, 0.5, 0). Here k is in the reciprocal axes of the conventional cell."]}, "run_times": {"relaxation_and_ground_state": ["The learned potential PET-MAD, first guess at the structure, which DFT may not use (18 atoms): 10 s on 4 vCPUs (Intel Xeon).", "Our DFT code, r²SCAN single point (18 atoms, 3×3×3 k-mesh, spin-polarised): 14 s on 4 vCPUs (AMD EPYC).", "Our DFT code, r²SCAN relaxation, 2 runs (18 atoms): 8 s (3×3×3 k-mesh, 6 steps) and 16 s (5×5×5 k-mesh, 2 steps) on 4 vCPUs.", "Our DFT code, r²SCAN single point with band energies (18 atoms, 3×3×3 k-mesh, bands at 43 k-points): 17 s on 16 vCPUs (Intel Xeon).", "Our DFT code, r²SCAN single point with band energies, 2 runs (18 atoms, 3×3×3 k-mesh): 18 s (bands at 20 k-points) and 21 s (bands at 18 k-points) on 4 vCPUs (Intel Xeon).", "Our DFT code, r²SCAN single point (18 atoms, 3×3×3 k-mesh): 10 s on 4 vCPUs (Intel Xeon).", "Our DFT code, r²SCAN+SOC single point with band energies, 2 runs (18 atoms, 3×3×3 k-mesh): 15 s (with a search for the band edges over many further k-points) and 16 s (bands at 8 k-points) on 16 vCPUs (Intel Xeon).", "Together these used 19 vCPU-minutes."]}}